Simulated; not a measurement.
{"formula": "Ca3C3Se", "space_group": "P1", "property": "effective masses", "method": {"name": "r²SCAN without spin–orbit coupling or phonons, as the bare bands' conductivity masses, averaged over each edge's carriers at 300 K", "program": "The DFT code and BoltzTraP2 26.3.1", "known_error": "In our tests against HSE06 with spin–orbit coupling, r²SCAN's mean masses were 8% off for the electrons of 12 semiconductors and 13% off for the holes of nine, which were mostly too light."}, "notes": ["A carrier's mass is the harmonic mean over directions.", "The distance to the next band is the least at one k-point, among the states within 0.1 eV of the edge.", "Coordinates of k are in the reciprocal axes of the conventional cell."], "caution": "The crystal's structure or ground state is in some doubt; see the notes after the results.", "structure": {"cell": {"a": 3.883, "b": 5.517, "c": 6.851, "alpha": 101.23, "beta": 106.39, "gamma": 108.14}, "sites": [["Ca", "1a", 0, 0, 0], ["Ca", "1a", 0.0215, 0.3741, 0.6708], ["Ca", "1a", 0.5132, 0.6645, 0.3814], ["C", "1a", 0.2139, 0.8382, 0.6595], ["C", "1a", 0.2653, 0.0049, 0.5422], ["C", "1a", 0.3083, 0.1619, 0.42], ["Se", "1a", 0.7444, 0.4644, 0.0339]], "relaxed_in": "r²SCAN", "starting_structure": "a calculated one from the Open Quantum Materials Database"}, "values": {"electron_mass_mₑ": 0.7, "electron_masses_by_direction_mₑ": {"at 6° from [01−1]": 0.41, "at 12° from [1−1−1]": 0.76, "at 30° from the normal to the bc plane": 2.0}, "electron_density_of_states_mass_mₑ": 0.97, "effective_density_of_conduction_states_at_300_K_per_cm3": 2.4e+19, "conduction_bottom_at": "zone-boundary point k = (−0.5, 0.5, 0.5)", "distance_to_the_next_conduction_band_eV": 1.3, "hole_mass_mₑ": 0.85, "hole_masses_by_direction_mₑ": {"at 10° from a": 0.47, "at 9° from c": 1.1, "at 7° from the normal to the ac plane": 2.0}, "hole_density_of_states_mass_mₑ": 0.94, "effective_density_of_valence_states_at_300_K_per_cm3": 2.3e+19, "valence_top_at": "zone-boundary point k = (0, 0.5, 0)", "distance_to_the_next_valence_band_eV": 0.75}, "ground_state": {"method": "r²SCAN", "program": "dft", "energy_above_hull_meV_per_atom": 104, "magnetic_order": "none"}, "notes_on_the_results": {"notes": ["The remaining notes are on the crystal's structure and ground state.", "Another structure of this formula, one from OQMD in space group P-6m2, lies 10 meV per atom below the crystal.", "At its size, the gap in r²SCAN is typically 20 to 40% too narrow, by our tests, and can be under half the real one."]}, "run_times": {"this_property": ["r²SCAN single point with band energies (7 atoms, 72 k-points, bands at 218 k-points): 20 s on 4 vCPUs (AMD EPYC).", "r²SCAN single point with band energies, 4 runs (7 atoms, 72 k-points): from 8 s (bands at 264 k-points) to 14 s (bands at 287 k-points) on 16 vCPUs (AMD EPYC), summing to 42 s.", "BoltzTraP2, band interpolation and Boltzmann transport (7 atoms, 2 bands, 729 irreducible k-points): 16 s on 4 vCPUs (AMD EPYC).", "Together these used 14 vCPU-minutes."]}}